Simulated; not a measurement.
{"formula": "IrCu2", "space_group": "P-3m1", "property": "Mössbauer parameters", "of": {"nucleus": "193Ir"}, "method": {"name": "r²SCAN", "program": "dft", "known_error": "These runs use's own PAW data, which differ from the ground state's."}, "notes": ["Spin–orbit coupling is left out, which can move the gradients at and beside Ir. In our tests it moved some heavy elements' by next to nothing, and Bi's in Bi₂Se₃ by over half."], "structure": {"cell": {"a": 2.639, "c": 6.292}, "sites": [["Ir", "1a", 0, 0, 0], ["Cu", "2d", "1/3", "2/3", 0.342]], "relaxed_in": "r²SCAN", "starting_structure": "a calculated one from the Alexandria database"}, "values": {"sites": {"Ir": {"isomer_shift_mm_per_s": 0.56, "quadrupole_splitting_mm_per_s": 1.83, "Vzz_1e21_V_per_m2": 11.9, "asymmetry": 0, "Vzz_axis": "along c"}}}, "ground_state": {"method": "r²SCAN", "program": "dft", "energy_above_hull_meV_per_atom": 56, "magnetic_order": "none"}, "notes_on_the_results": {"notes": ["The parameters are for atoms at rest. Velocities are for the γ ray of 73 keV. The splitting has the sign of eQVzz, for the ground level's tabulated quadrupole moment Q of +751 mb (Stone, IAEA, INDC(NDS)-0833, 2021).", "At Ir, a coarser mesh of k-points changes the quadrupole splitting by 0.10 mm/s.", "By Löwdin's projections in the DFT code, Ir's d orbitals hold 8.04 electrons, and dxy + dx²−y² − (dxz + dyz)/2 − dz² is −0.30, with z along the axis of Vzz. These counts move charge from anions to cations, so they compare only between sites with like neighbours, and to about 0.03 electron. A positive imbalance makes Vzz more positive, but uneven p orbitals, which aren't counted, often outweigh it.", "The isomer shift is against Ir metal, from the density at the nucleus by a straight line that is fitted to the measured shifts of 7 sites. So few sites make the known error itself unsure, and five of them are complex ions, which we calculated in salts of our own choice.", "The remaining notes are on the crystal's structure and ground state.", "Spin–orbit coupling takes the ground state's density of states at the Fermi level from 0.65 to 0.79 per eV per atom."]}, "run_times": {"this_property": ["r²SCAN single point with electric field gradients (3 atoms, 30,375 k-points): 2.0 min on 4 vCPUs (Intel Xeon).", "r²SCAN single point with electric field gradients on a coarser k-mesh as a check (3 atoms, 11,979 k-points): 44 s on 4 vCPUs (Intel Xeon).", "r²SCAN single point (3 atoms, 6,561 k-points): 26 s on 4 vCPUs (Intel Xeon).", "Together these used 13 vCPU-minutes."]}}